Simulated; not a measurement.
{"defect": "interstitial O", "stack": "amorphous HfO₂ between TiN(001) electrodes", "series": ["Interstitial O, in a stack of amorphous HfO₂ between TiN(001) electrodes, by its depth", "Interstitial O at the interface, for amorphous HfO₂ between electrodes, by the electrode", "Interstitials at interface 1, in a stack of amorphous HfO₂ between TiN(001) electrodes, by the element"], "model": "The clean cell has 289 atoms and an area of 116 Å², with sides of 10.8 and 10.8 Å. It repeats the electrode and the oxide with no vacuum, so it's a shorted capacitor with two interfaces, whose outer planes of metal are 18.8 Å apart. The electrode is 5 atomic planes of rock-salt TiN(001). It has r²SCAN's lattice. The oxide has its exact formula, with no further oxygen for the electrode. So thin a glass lies partly in layers along the electrodes. The learned potential PET-MAD melted the oxide and cooled it over 19 ps to its bulk's density, with springs that kept the electrode whole and the layers from mixing. r²SCAN took the lowest of 3 such stacks, tried 14 local disturbances on it (none of the last round lowered it by over 0.06 eV), and relaxed its atoms and period. It is one model, and a real interface has many structures. A barrier comes from a straight line through the oxide's inner potentials, extended towards the metal, though in a glass they can bend. ", "method": "Plane-wave PAW DFT, with waves that fade out about a cutoff of 510 eV and end at 561, a shifted 2×2×1 k-mesh and 0.2 eV of Gaussian smearing, extrapolated to none. The meta-GGA r²SCAN relaxed all the atoms. The screened hybrid HSE06, the meta-GGA LAK and the GGA PBEsol are single points on its structures. Each functional's last run had a search for lower electronic states, and a free spin unless a note says otherwise. A hybrid gives the oxide the widest gap of these, and is the least suited to the metal. The learned potential PET-MAD tried it in 14 voids of this region, and relaxed 29 more starts around the best. r²SCAN relaxed 4 of the resulting forms. Before r²SCAN's lowest form was chosen, another learned potential relaxed 64 distortions of the best so far, and r²SCAN relaxed 1 of the new forms that it gave. The lattice is the clean stack's. Every formation energy includes r²SCAN's step to a 4×4×1 mesh, which is −0.01 eV. The oxide's band edges are its bulk's in the same functional, lined up by the potential at its inner atoms. A glass's lie in the tails of its bands. The cell is neutral, so any charge on the defect comes from the electrodes, whose Fermi level sets it. Every value is for this cell's 8.6 × 10¹³ defects per cm², with no correction to a lone defect. Inside the oxide that density favours smaller charges, lowers a positive defect's levels and raises a negative one's. No value has vibrations or temperature.", "known_errors": "Against 10 measured barriers for electrons, in stacks with stoichiometric interfaces, HSE06 was 1.34 eV off on average (42% of their size), mostly too low. That failed our check, as it did no better between like cases than predicting no change. Against 8 measured barriers for electrons, in stacks with oxidised interfaces, HSE06 was 0.80 eV off on average (25% of their size), mostly too low. That failed our check, as it did no better between like cases than predicting no change. A defect's shift of the barrier had the measured sign in 9 of 9 cases in HSE06, as a median over sites, though 7 of those medians were under 0.1 eV. No formation energy or size of a shift was checked. Where this model's barriers differ from a real gate's, a defect inside the oxide can take another charge there, and its energy differs by about its charge times that. In r²SCAN, doubling the cell's area (at one k-point) lowered the formation energies of charged defects inside the oxide by 0.07 to 0.21 eV in HfO₂ (four cases, averaging 3.5% of their mean size) and by 0.4 to 0.5 eV in SiO₂ (three, 23%). It moved two in amorphous Al₂O₃ by −0.1 and +0.7 eV, the second of which had rebuilt the small cell's glass, and two at an interface by up to 0.06 eV. A harder search, from other random starts, agreed within 0.02 eV in 22 of 23 sampled cases, and lowered one O vacancy in a glass by 1.4 eV (23%). Both used only PET-MAD. Further starts from another learned potential lowered 5 of 50 cases by over 0.1 eV, by a median of 0.4 eV (19%) and up to 4.8, and the method says whether this case had those. No search annealed, so a lower form can still be missed, above all in a glass.", "notes": ["In r²SCAN the bonding also changed over 5 Å from the defect (7 bonds), which is particular to this model, and the bands' shifts include that dipole."], "conventions": "A formation energy exchanges atoms with O₂ molecules. Edges and peaks count from the Fermi level, and the near atoms' places from the defect, with z rising through the oxide from interface 1 to 2. The barrier runs from the Fermi level to the oxide's conduction edge. The bands' shift fades towards a far electrode because the two are shorted. The barrier's shift follows that of the bands back to the nearer interface, and a positive one raises the electrode's effective work function. A peak is one in the density of Kohn–Sham states on the oxide's atoms near the defect, between −5 and +2.8 eV, and isn't a charge transition level. An orbital of both spins that lay wholly on those atoms would count as two states.", "formation_energy_eV": {"HSE06": -3.99, "LAK": -4.24, "r²SCAN": -4.18, "PBEsol": -3.76}, "electron_barrier_of_the_clean_interface_eV": {"HSE06": 1.32, "LAK": 1.04, "r²SCAN": 1.04, "PBEsol": 0.93}, "shift_of_that_barrier_eV": {"HSE06": 0.26, "LAK": 0.27, "r²SCAN": 0.25, "PBEsol": 0.23}, "agreement_of_the_functionals": {"formation_energy": "the same sign in all, with a spread of 0.48 eV, or 12% of its mean size", "shift_of_the_barrier": "the same sign in all, with a spread of 0.04 eV, or 16% of its mean size"}, "relaxed_structure": {"r²SCAN": {"bonds_angstrom": {"O290": {"Ti125": 1.89, "Hf229": 2.0, "Hf266": 2.05}}, "new_bonds_between_host_atoms_angstrom": {"Hf134–O159": 2.2, "O144–Hf224": 1.95, "O148–Hf266": 2.81, "O182–Hf189": 2.25, "O207–Hf219": 2.28, "O208–Hf222": 2.61, "O223–Hf224": 1.98, "Hf231–O250": 2.73, "O255–Hf281": 2.51}, "broken_bonds_angstrom": {"Ti125–O144": 4.02, "Hf134–O191": 3.17, "Hf140–O159": 2.9, "O148–Hf224": 3.3, "O182–Hf224": 3.47, "Hf192–O226": 3.09, "O201–Hf224": 3.34}, "largest_move_of_a_host_atom_angstrom": {"within 5 Å": 1.79, "beyond": 0.53}, "near_atoms_angstrom": {"O290": [0.0, 0.0, 0.0], "Ti125": [0.29, -0.03, -1.87], "Hf229": [0.71, -1.69, 0.78], "Hf266": [0.06, 1.77, 1.03], "O144": [0.79, 0.01, 2.12], "N122": [-1.83, -0.48, -1.84], "N114": [-0.12, 2.02, -1.77], "N121": [0.71, -2.11, -1.67], "O184": [-1.94, 2.0, 0.37], "O186": [-1.23, -2.68, 0.37], "O193": [1.88, 2.32, 0.28], "N113": [2.36, 0.33, -1.84], "Ti126": [-2.18, 1.61, -1.68], "Ti129": [-1.36, -2.52, -1.77], "O289": [2.76, -1.89, 0.37], "O148": [-1.99, 0.85, 2.73], "Ti118": [1.89, 2.4, -1.82]}}}, "other_minima_without_the_electronic_search": {"r²SCAN": [{"eV_higher": 0.3, "bonded_to": "two Hf and one Ti"}]}, "electrons": {"HSE06": {"oxide_edges_nearest_the_defect_in_the_clean_stack_eV": {"valence": -4.24, "conduction": 1.32}, "those_edges_as_the_layer_of_defects_shifts_them_eV": {"valence": -4.07, "conduction": 1.49}, "peaks_that_it_adds_in_that_gap": [{"eV": -3.88, "state": "filled", "states_on_the_near_atoms": 1.3, "mostly_on": ["O148", "O290", "O184"]}], "bader_electrons_gained_by_the_electrode": -0.96, "bader_charges": {"O290": -1.3, "Ti125": 2.0, "Hf229": 2.74, "Hf266": 2.77}, "their_changes_from_the_clean_stack": {"Ti125": 0.13, "Hf229": 0.09, "Hf266": 0.11}, "spin_on_the_near_atoms_muB": 0.0, "shift_of_the_oxide's_bands_eV_by_distance_from_that_interface": {"4 Å": 0.17, "7 Å": 0.24, "9 Å": 0.12, "12 Å": 0.14, "14 Å": 0.1}}, "LAK": {"oxide_edges_nearest_the_defect_in_the_clean_stack_eV": {"valence": -3.55, "conduction": 1.04}, "those_edges_as_the_layer_of_defects_shifts_them_eV": {"valence": -3.37, "conduction": 1.21}, "peaks_that_it_adds_in_that_gap": [{"eV": -3.21, "state": "filled", "states_on_the_near_atoms": 1.5, "mostly_on": ["O148", "O290", "O184"]}], "bader_electrons_gained_by_the_electrode": -0.97, "bader_charges": {"O290": -1.3, "Ti125": 2.02, "Hf229": 2.74, "Hf266": 2.77}, "their_changes_from_the_clean_stack": {"Ti125": 0.12, "Hf229": 0.08, "Hf266": 0.08}, "spin_on_the_near_atoms_muB": 0.0, "shift_of_the_oxide's_bands_eV_by_distance_from_that_interface": {"4 Å": 0.16, "7 Å": 0.25, "9 Å": 0.13, "12 Å": 0.14, "14 Å": 0.1}}, "r²SCAN": {"oxide_edges_nearest_the_defect_in_the_clean_stack_eV": {"valence": -3.4, "conduction": 1.04}, "those_edges_as_the_layer_of_defects_shifts_them_eV": {"valence": -3.24, "conduction": 1.21}, "peaks_that_it_adds_in_that_gap": "none found", "bader_electrons_gained_by_the_electrode": -0.92, "bader_charges": {"O290": -1.27, "Ti125": 1.95, "Hf229": 2.69, "Hf266": 2.72}, "their_changes_from_the_clean_stack": {"Ti125": 0.12, "Hf229": 0.09, "Hf266": 0.1}, "spin_on_the_near_atoms_muB": 0.0, "shift_of_the_oxide's_bands_eV_by_distance_from_that_interface": {"4 Å": 0.16, "7 Å": 0.23, "9 Å": 0.12, "12 Å": 0.14, "14 Å": 0.09}}, "PBEsol": {"oxide_edges_nearest_the_defect_in_the_clean_stack_eV": {"valence": -2.97, "conduction": 0.93}, "those_edges_as_the_layer_of_defects_shifts_them_eV": {"valence": -2.83, "conduction": 1.07}, "peaks_that_it_adds_in_that_gap": "none found", "bader_electrons_gained_by_the_electrode": -0.86, "bader_charges": {"O290": -1.22, "Ti125": 1.84, "Hf229": 2.58, "Hf266": 2.61}, "their_changes_from_the_clean_stack": {"Ti125": 0.11, "Hf229": 0.09, "Hf266": 0.1}, "spin_on_the_near_atoms_muB": 0.0, "shift_of_the_oxide's_bands_eV_by_distance_from_that_interface": {"4 Å": 0.14, "7 Å": 0.2, "9 Å": 0.11, "12 Å": 0.13, "14 Å": 0.09}}}, "run_times": ["survey of an interstitial's places with the learned potential PET-MAD (290 atoms): 155 s on 16 vCPUs (Intel Xeon).", "search of the defect's forms with the learned potential PET-MAD (290 atoms): 449 s on 16 vCPUs (AMD EPYC).", "relaxation with r²SCAN, 7 runs (289 to 290 atoms): 139 to 678 s each on 16 vCPUs (AMD EPYC).", "single point with r²SCAN, 4 runs (289 to 290 atoms): 299 to 836 s each on 32 vCPUs (AMD EPYC).", "relaxations with a learned potential, and not DFT (290 atoms): 14 s on one shared H100.", "single point with HSE06, 2 runs (289 to 290 atoms): 304 to 371 s each on one H200.", "single point with LAK, 2 runs (289 to 290 atoms): 721 to 941 s each on 32 vCPUs (AMD EPYC).", "single point with PBEsol, 2 runs (289 to 290 atoms): 436 to 596 s each on 32 vCPUs (AMD EPYC)."]}